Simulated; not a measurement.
{"material": "amorphous SiO₂/largely crystalline HfO₂ with an oxide layer of 50% In and 50% Th", "family": "dipole layers between amorphous silica and largely crystalline hafnia", "design": {"dopant": "Th", "codopant": "In", "share": 50}, "added_cations_1e14_per_cm2": {"In": 3.63, "Th": 3.63}, "method": "Learned potentials made this structure. NEP89 quenched the two films, and PET-MAD relaxed them, and then, with every mass set to 25 u, melted the middle of the stack at 5000 K, held it at 3200 K for 4.5 ps, cooled it to 1400 K in 9 ps and then to 100 K, and relaxed it. r²SCAN at 500 eV (PAW, Γ point, dipole correction) then relaxed it for up to 12 steps, towards 0.12 eV/Å. Atoms tagged 0 stayed where the potentials put them, and those tagged 2 moved as one body. The undoped stacks' and crystalline oxides' values were calculated beforehand in the DFT code, with the same PAW files. A threshold shift is the vacuum step of a blank, which is the same stack with a layer of HfO₂, less this stack's.", "check_against_measurements": "This method missed its check: for six elements, differences between mean shifts were 0.32 V off, where 0.25 was allowed and predicting no change gives 0.44. That supports a large change's direction, and not its size. The other quantities are unchecked. No measured shift was compared for In. No measured shift was compared for Th.", "limits": "There is no silicon channel, gate metal or fixed charge, and the layer was put at the interface by hand. The potentials have no explicit long-range electrostatics. PET-MAD's energies favour large dipoles more than r²SCAN's do, so it probably exaggerates differences between layers. The slab's free faces can set its gap. The melt's height is fixed by an assumed volume for each oxide, which the added thickness mostly repeats.", "note": "This is one small glass. Its step scatters from glass to glass by 0.6 to 1.2 V, depending on the layer, so only the mean of many is a prediction. A state's shares are as the DFT code divides it among the atoms, and another division would give other shares.", "zero_of_the_shifts": "The blank only adds HfO₂ to HfO₂, which should shift nothing, yet its vacuum step lies 0.26 ± 0.05 V from that of the stack with no layer, for an unknown cause. So the zero of these shifts is unsure by about that much, and those from the blank were mostly more negative than the measured ones. This layer's mean shift is negative from the blank and positive from the stack with no layer, so the calculation doesn't show which way it moves a threshold.", "threshold_shift_of_all_cells_V": {"mean": -0.2, "standard_error": 0.065, "cells": 126, "mean_from_the_stack_with_no_layer": 0.063}, "r2SCAN": {"vacuum_step_hafnia_less_silica_eV": -1.609, "slab_gap_eV": 2.631, "highest_filled_state_shares": {"O": 0.9, "Si": 0.01, "Hf": 0.01, "In": 0.01, "Th": 0.07}, "lowest_empty_state_shares": {"O": 0.51, "Si": 0.0, "Hf": 0.11, "In": 0.38, "Th": 0.0}, "threshold_shift_V": 0.016, "largest_force_left_eV_per_angstrom": 0.09, "dopants": {"In": {"effective_coordination_number": 4.07, "oxygen_bond_angstrom": 2.107, "share_of_its_oxygens_on_Si": 0.25, "share_of_its_oxygens_on_Hf": 0.81}, "Th": {"effective_coordination_number": 5.63, "oxygen_bond_angstrom": 2.327, "share_of_its_oxygens_on_Si": 0.18, "share_of_its_oxygens_on_Hf": 0.65}}, "Si_O_Si_bridges": 44, "oxygens_on_one_Si": 8, "O_O_bonds": 0}, "structure_from_the_learned_potentials": {"cell_angstrom": [10.5, 10.5, 30.0], "elements": "O O O Si O O Si O O Si Si Si O O Si Si O Si O Si O Si Si Si O O Si O Si O O O Si Si O O Si O O Si O O Si O O O O O O O O O O Si O Si Si O O Si O O O O O O O O Si O O O O O O O Hf Hf Hf Hf Hf Hf O Hf O Hf O O O O Hf O Hf O O O Hf O O Hf O O O O O O Hf Hf O O O O Hf Hf O O O O O O O O O O Hf O O O O O Hf Hf Hf Hf O Hf O Hf O O O O O Hf O O O O In O Th Th O O In O Th O In O O O O Th O In", "tags": "1001000010000011101111011111001000101000010000101111001100011000011101012112222121111112122211222211221111112121212121112122212122112222121212211111111111111111111111", "positions_angstrom": [[2.72, 1.968, 12.493], [1.394, 6.51, 7.719], [8.62, 4.161, 5.461], [0.709, 6.522, 11.357], [8.257, 10.079, 9.001], [5.277, 7.773, 5.933], [3.845, 8.242, 6.501], [9.301, 0.424, 6.9], [7.054, 10.055, 11.255], [4.896, 7.31, 9.212], [1.675, 0.043, 9.087], [8.517, 4.153, 8.589], [9.757, 8.275, 7.633], [2.667, 0.768, 8.05], [8.411, 0.032, 10.56], [7.665, 2.934, 10.832], [6.112, 4.429, 14.408], [6.628, 7.547, 6.787], [4.268, 6.068, 10.006], [3.346, 1.136, 11.273], [4.003, 2.143, 10.168], [5.591, 9.388, 14.575], [4.367, 3.67, 6.504], [5.61, 9.43, 11.586], [0.38, 10.11, 13.393], [9.996, 5.863, 12.276], [8.764, 6.574, 13.128], [0.991, 7.977, 12.03], [2.022, 5.938, 6.336], [6.277, 7.185, 8.354], [9.739, 9.772, 11.071], [3.202, 4.806, 6.37], [3.911, 0.792, 7.039], [8.727, 9.536, 7.551], [6.513, 2.486, 9.805], [3.847, 7.892, 8.105], [10.297, 9.019, 12.396], [3.892, 2.138, 6.081], [4.679, 3.568, 8.093], [0.535, 7.675, 8.439], [0.061, 2.708, 6.63], [7.044, 3.398, 12.25], [7.195, 4.681, 6.132], [7.486, 8.92, 6.719], [1.434, 8.998, 8.683], [0.747, 5.16, 5.619], [0.478, 5.493, 17.863], [3.81, 9.864, 6.258], [0.167, 6.906, 9.854], [8.582, 1.605, 11.047], [5.831, 8.818, 13.086], [2.811, 1.452, 15.091], [7.202, 4.192, 7.67], [10.064, 4.243, 6.281], [9.008, 8.172, 12.952], [3.719, 5.928, 11.549], [5.148, 2.332, 9.022], [7.341, 6.294, 6.07], [0.371, 0.977, 8.886], [6.373, 4.77, 12.844], [2.218, 0.184, 10.581], [2.702, 7.331, 5.747], [9.688, 4.899, 7.732], [8.979, 2.593, 8.706], [5.714, 4.137, 5.654], [2.083, 5.608, 11.385], [4.837, 4.803, 12.149], [8.266, 4.35, 10.179], [9.943, 1.676, 7.754], [5.197, 8.426, 10.382], [5.21, 1.019, 8.035], [4.534, 0.127, 11.757], [9.996, 0.873, 24.539], [8.635, 3.454, 15.989], [7.862, 7.243, 19.752], [1.246, 3.266, 22.523], [2.999, 4.683, 23.004], [1.246, 2.021, 24.111], [8.252, 7.265, 24.114], [9.986, 3.632, 17.356], [6.498, 4.684, 23.003], [8.058, 1.673, 19.271], [4.495, 2.934, 16.37], [10.173, 10.23, 17.566], [9.98, 5.076, 20.79], [0.967, 1.934, 20.525], [4.87, 8.236, 19.39], [8.258, 8.514, 22.531], [9.515, 8.306, 16.784], [1.248, 5.794, 22.723], [9.999, 9.929, 23.017], [1.25, 8.515, 22.53], [1.375, 9.0, 20.289], [6.447, 9.822, 20.91], [10.002, 8.562, 24.493], [2.998, 8.563, 24.487], [8.247, 2.018, 24.109], [2.996, 3.316, 24.479], [9.592, 1.783, 20.661], [8.187, 5.323, 19.902], [9.997, 3.314, 24.484], [4.747, 0.545, 22.72], [10.041, 9.485, 20.954], [2.91, 7.26, 17.254], [3.578, 1.84, 19.854], [5.196, 4.269, 18.602], [8.166, 8.973, 20.412], [4.751, 0.063, 19.911], [4.749, 5.798, 22.716], [0.706, 8.584, 18.488], [6.495, 3.315, 24.475], [3.31, 4.817, 20.821], [2.996, 9.932, 23.013], [7.903, 7.238, 16.34], [3.002, 6.121, 24.532], [6.474, 4.775, 20.89], [8.25, 0.541, 22.724], [1.268, 3.282, 19.145], [1.165, 7.26, 15.059], [3.156, 4.891, 14.457], [2.997, 0.875, 24.535], [8.203, 5.732, 17.663], [1.245, 0.543, 22.726], [4.745, 3.271, 22.52], [6.497, 9.932, 23.012], [3.112, 9.847, 20.922], [6.499, 6.121, 24.531], [4.359, 10.314, 17.962], [8.253, 3.266, 22.522], [8.25, 5.794, 22.72], [4.579, 8.181, 17.341], [4.903, 3.385, 20.272], [4.746, 2.021, 24.105], [4.75, 7.267, 24.11], [9.998, 6.119, 24.536], [9.999, 4.681, 23.008], [8.571, 6.332, 14.729], [1.249, 7.266, 24.115], [2.199, 7.148, 20.24], [6.5, 8.563, 24.484], [9.732, 1.701, 17.994], [4.748, 8.52, 22.528], [6.495, 0.874, 24.533], [0.897, 7.224, 16.957], [9.336, 0.386, 15.737], [1.23, 0.397, 19.31], [6.814, 9.02, 15.677], [8.285, 3.625, 18.848], [4.227, 6.898, 20.759], [3.806, 7.18, 12.522], [0.673, 1.317, 14.632], [6.542, 4.089, 16.813], [5.688, 0.529, 14.637], [8.345, 10.148, 18.791], [7.342, 0.675, 15.897], [1.32, 0.132, 16.552], [2.845, 1.756, 17.36], [4.282, 8.641, 15.237], [1.37, 5.279, 19.831], [5.926, 6.798, 16.84], [6.139, 1.748, 20.112], [1.032, 2.92, 16.315], [7.326, 6.037, 12.522], [4.076, 3.051, 14.109], [6.895, 1.811, 17.495], [3.034, 6.96, 14.396]]}, "structure_after_r2SCAN": {"cell_angstrom": [10.5, 10.5, 30.0], "elements": "O O O Si O O Si O O Si Si Si O O Si Si O Si O Si O Si Si Si O O Si O Si O O O Si Si O O Si O O Si O O Si O O O O O O O O O O Si O Si Si O O Si O O O O O O O O Si O O O O O O O Hf Hf Hf Hf Hf Hf O Hf O Hf O O O O Hf O Hf O O O Hf O O Hf O O O O O O Hf Hf O O O O Hf Hf O O O O O O O O O O Hf O O O O O Hf Hf Hf Hf O Hf O Hf O O O O O Hf O O O O In O Th Th O O In O Th O In O O O O Th O In", "tags": "1001000010000011101111011111001000101000010000101111001100011000011101012112222121111112122211222211221111112121212121112122212122112222121212211111111111111111111111", "positions_angstrom": [[2.692, 1.972, 12.446], [1.394, 6.51, 7.719], [8.62, 4.161, 5.461], [0.709, 6.481, 11.323], [8.257, 10.079, 9.001], [5.277, 7.773, 5.933], [3.845, 8.242, 6.501], [9.301, 0.424, 6.9], [7.048, 10.063, 11.249], [4.896, 7.31, 9.212], [1.675, 0.043, 9.087], [8.517, 4.153, 8.589], [9.757, 8.275, 7.633], [2.667, 0.768, 8.05], [8.415, 0.014, 10.558], [7.674, 2.919, 10.815], [6.09, 4.441, 14.352], [6.628, 7.547, 6.787], [4.276, 6.049, 9.972], [3.343, 1.122, 11.254], [4.006, 2.134, 10.164], [5.58, 9.438, 14.543], [4.367, 3.67, 6.504], [5.609, 9.428, 11.582], [0.415, 10.038, 13.377], [10.012, 5.813, 12.26], [8.773, 6.537, 13.089], [1.003, 7.933, 11.991], [2.022, 5.938, 6.336], [6.277, 7.185, 8.354], [9.745, 9.754, 11.058], [3.202, 4.806, 6.37], [3.911, 0.792, 7.039], [8.727, 9.536, 7.551], [6.518, 2.48, 9.794], [3.847, 7.892, 8.105], [10.313, 8.975, 12.368], [3.892, 2.138, 6.081], [4.679, 3.568, 8.093], [0.535, 7.675, 8.439], [0.061, 2.708, 6.63], [7.05, 3.372, 12.238], [7.195, 4.681, 6.132], [7.486, 8.92, 6.719], [1.434, 8.998, 8.683], [0.747, 5.16, 5.619], [0.476, 5.507, 17.758], [3.81, 9.864, 6.258], [0.146, 6.886, 9.835], [8.588, 1.59, 11.039], [5.843, 8.81, 13.079], [2.831, 1.441, 15.036], [7.202, 4.192, 7.67], [10.064, 4.243, 6.281], [9.014, 8.129, 12.897], [3.716, 5.894, 11.506], [5.148, 2.332, 9.022], [7.341, 6.294, 6.07], [0.371, 0.977, 8.886], [6.373, 4.76, 12.792], [2.225, 0.161, 10.576], [2.702, 7.331, 5.747], [9.688, 4.899, 7.732], [8.979, 2.593, 8.706], [5.714, 4.137, 5.654], [2.083, 5.571, 11.33], [4.846, 4.77, 12.085], [8.267, 4.343, 10.179], [9.943, 1.676, 7.754], [5.194, 8.426, 10.379], [5.21, 1.019, 8.035], [4.528, 0.124, 11.765], [10.01, 0.915, 24.46], [8.61, 3.458, 15.934], [7.858, 7.274, 19.695], [1.261, 3.308, 22.444], [3.013, 4.725, 22.925], [1.261, 2.062, 24.032], [8.267, 7.307, 24.035], [9.994, 3.623, 17.272], [6.513, 4.726, 22.924], [8.072, 1.704, 19.206], [4.522, 2.948, 16.267], [10.162, 10.234, 17.491], [9.982, 5.15, 20.711], [0.992, 1.961, 20.468], [4.903, 8.265, 19.297], [8.272, 8.556, 22.452], [9.507, 8.308, 16.697], [1.262, 5.836, 22.644], [10.014, 9.971, 22.938], [1.264, 8.557, 22.451], [1.383, 9.037, 20.207], [6.467, 9.856, 20.84], [10.017, 8.603, 24.414], [3.012, 8.605, 24.408], [8.262, 2.06, 24.03], [3.01, 3.358, 24.4], [9.619, 1.803, 20.592], [8.184, 5.351, 19.819], [10.011, 3.356, 24.405], [4.762, 0.587, 22.641], [10.051, 9.506, 20.882], [2.91, 7.299, 17.204], [3.584, 1.859, 19.775], [5.179, 4.293, 18.552], [8.176, 9.0, 20.339], [4.772, 0.08, 19.835], [4.764, 5.84, 22.636], [0.678, 8.591, 18.43], [6.51, 3.356, 24.396], [3.306, 4.83, 20.752], [3.01, 9.973, 22.934], [7.886, 7.262, 16.273], [3.017, 6.162, 24.453], [6.486, 4.801, 20.818], [8.264, 0.583, 22.645], [1.235, 3.311, 19.084], [1.158, 7.302, 14.986], [3.103, 4.883, 14.355], [3.012, 0.917, 24.456], [8.149, 5.776, 17.618], [1.26, 0.585, 22.647], [4.76, 3.313, 22.441], [6.512, 9.974, 22.933], [3.13, 9.88, 20.842], [6.514, 6.163, 24.452], [4.366, 10.346, 17.89], [8.268, 3.308, 22.443], [8.265, 5.836, 22.641], [4.589, 8.204, 17.244], [4.906, 3.397, 20.21], [4.761, 2.063, 24.026], [4.765, 7.309, 24.031], [10.013, 6.161, 24.457], [10.014, 4.723, 22.929], [8.566, 6.312, 14.692], [1.264, 7.308, 24.036], [2.216, 7.174, 20.166], [6.515, 8.605, 24.405], [9.731, 1.702, 17.919], [4.763, 8.562, 22.449], [6.51, 0.916, 24.454], [0.899, 7.248, 16.883], [9.338, 0.384, 15.654], [1.242, 0.416, 19.255], [6.775, 9.063, 15.684], [8.342, 3.65, 18.783], [4.244, 6.896, 20.631], [3.819, 7.152, 12.469], [0.691, 1.294, 14.557], [6.508, 4.122, 16.746], [5.722, 0.575, 14.559], [8.348, 10.172, 18.721], [7.359, 0.731, 15.849], [1.318, 0.139, 16.5], [2.873, 1.741, 17.278], [4.247, 8.715, 15.18], [1.37, 5.311, 19.735], [5.89, 6.788, 16.723], [6.154, 1.775, 20.056], [1.032, 2.896, 16.239], [7.335, 6.017, 12.467], [4.067, 3.039, 14.037], [6.891, 1.842, 17.456], [3.014, 6.956, 14.324]]}, "run_times": ["melt and quench of 2 cells with the learned potential PET-MAD, 64 runs (166 atoms): 2,127 to 7,478 s each on 4 vCPUs (AMD EPYC, Intel Xeon).", "r²SCAN relaxation, 128 runs (166 atoms): 109 to 1,569 s each on 16 vCPUs (AMD EPYC, Intel Xeon).", "HSE06 single point, 4 runs (166 atoms): 486 to 1,029 s each on 16 vCPUs (AMD EPYC, Intel Xeon)."]}